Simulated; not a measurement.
{"formula": "HoMnO3", "space_group": "Pnma", "property": "orbital make-up of the electronic states", "method": {"name": "r²SCAN+U (U = 1.7 eV on Mn), with Löwdin's projections of the states", "program": "our DFT code", "known_error": "In our tests on eleven compounds of Cr to Ni, VASP's U, which acts on other orbitals than our DFT code's, gave the d states 1 to 9 points more of the valence edge, in one made the lowest empty state another band's, and moved the d states' centre up by up to 0.4 eV and the anion's p down by up to 0.6 in the five where those were compared, while another choice of orbitals often changes a share by 10 to 60% of itself."}, "notes": ["Our DFT code projects the states on free atoms' orbitals, made orthogonal by Löwdin's method, and our own script averages over energy, so counts and shares are approximate.", "A shell's centre is the mean energy of the middle 80% of its filled states, over all its element's atoms, and its marks are the means around their 10% and 90% points. Its count includes its share of the bonds, so a formally empty shell has one too.", "What a shell has below the lowest energy that is counted, as in the 2s bands of N, O and F, is left out, so its count can be short.", "Energies are from the valence-band top, and states are counted down to −12 eV. A shell may have gaps between its marks, so its centre is a mean and needn't be a level. Weight in a distant band can pull a mark far out, and the centre too.", "The U lowers the filled states of the shell that it acts on and raises the empty ones, so these figures depend on its size.", "The shares of the highest filled and the lowest empty state are means over any states that are degenerate with them. Those within 0.3 eV can differ, since a flatter band nearby can outweigh that state.", "The rest of the states lies in shells that aren't named, such as most elements' outer s, or in no orbital, as between the atoms. Most metals' empty p shells aren't projected on, so their neighbours' counts and shares take in part of that weight.", "The d shell of Ho is wide enough to take in part of the neighbours' states, so its weight in the filled states can be too high.", "The remaining notes are on the crystal's structure and ground state.", "A real form can lie above another if it is made at high pressure or temperature. DFT can also misrank two forms, as r²SCAN puts rutile above anatase, and hcp Co above bcc.", "Ho is calculated as trivalent, with its 4f electrons held in the core, so their moment and levels are left out. Its PAW file is pslibrary's, regenerated with an added f projector that was set by agreement with VASP.", "In our tests on oxides, the gap in r²SCAN with a U missed measured ones by 0.5 eV on average, and was about as often too wide as too narrow.", "r²SCAN+U can choose the wrong magnetic order, or give one to a crystal that really has none."], "caution": "The crystal's structure or ground state is in some doubt; see the notes after the results.", "values": {"filled_shells": {"Ho 5d": {"electrons_per_atom": 1.2, "centre_eV": -4.45, "lower_mark_eV": -6.3, "upper_mark_eV": -2.5}, "Mn 3d": {"electrons_per_atom": 4.9, "centre_eV": -4.27, "lower_mark_eV": -6.4, "upper_mark_eV": -1.5}, "O 2p": {"electrons_per_atom": 5.0, "centre_eV": -3.89, "lower_mark_eV": -6.1, "upper_mark_eV": -2.1}}, "shares_within_0.3_eV_of_the_valence_band_top_percent": {"O 2p": 50, "Mn 3d": 42, "Ho 5d": 2, "the rest": 6}, "shares_within_0.3_eV_of_the_conduction_band_bottom_percent": {"Mn 3d": 57, "O 2p": 30, "Ho 5d": 3, "the rest": 10}, "shares_of_the_highest_filled_state_percent": {"O 2p": 50, "Mn 3d": 42, "Ho 5d": 1, "the rest": 7}, "shares_of_the_lowest_empty_state_percent": {"Mn 3d": 59, "O 2p": 27, "Ho 5d": 3, "the rest": 10}, "other_spins_edge_below_the_valence_band_top_eV": 1.72, "other_spins_edge_above_the_conduction_band_bottom_eV": 1.9, "top_and_bottom_have_opposite_spins": false}, "structure": {"cell": {"a": 5.815, "b": 7.357, "c": 5.244}, "sites": [["Ho", "4c", 0.0848, 0.25, 0.4811], ["Mn", "4a", 0, 0, 0], ["O", "4c", 0.4588, 0.25, 0.6182], ["O", "8d", 0.1725, 0.5558, 0.7001]], "relaxed_in": "r²SCAN+U (U = 1.7 eV on Mn)", "starting_structure": "a calculated one from the Materials Project"}, "ground_state": {"method": "r²SCAN+U", "program": "our DFT code", "energy_above_hull_meV_per_atom": 13, "magnetic_order_without_4f_moments": "ferromagnetic"}, "notes_on_the_results": {"notes": ["The remaining notes are on the crystal's structure and ground state.", "The crystal lies 13 meV per atom above another structure of this formula, a measured one (COD 4002323) in space group P6_3cm.", "The gap depends on the magnetic order: on the k-points of the final runs in r²SCAN+U, an order with opposed spins at +4.0 meV per Mn has a gap about 0.8 eV wider than the given order's.", "The electrons with a U may settle in several states, and this is the lowest that a search found in this cell."]}, "run_times": {"this_property": ["Our DFT code, r²SCAN+U single point with density of states (20 atoms, 120 k-points, 880-point k-mesh for the density of states, spin-polarised): 87 s on 16 vCPUs (AMD EPYC)."]}}